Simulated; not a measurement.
{"formula": "SrMoF5", "space_group": "C2/c", "property": "orbital make-up of the electronic states", "method": {"name": "r²SCAN+U (U = 2.7 eV on Mo), with Löwdin's projections of the states", "program": "our DFT code", "known_error": "In our tests on eleven compounds of Cr to Ni, VASP's U, which acts on other orbitals than our DFT code's, gave the d states 1 to 9 points more of the valence edge, in one made the lowest empty state another band's, and moved the d states' centre up by up to 0.4 eV and the anion's p down by up to 0.6 in the five where those were compared, while another choice of orbitals often changes a share by 10 to 60% of itself."}, "notes": ["Our DFT code projects the states on free atoms' orbitals, made orthogonal by Löwdin's method, and our own script averages over energy, so counts and shares are approximate.", "A shell's centre is the mean energy of the middle 80% of its filled states, over all its element's atoms, and its marks are the means around their 10% and 90% points. Its count includes its share of the bonds, so a formally empty shell has one too.", "What a shell has below the lowest energy that is counted, as in the 2s bands of N, O and F, is left out, so its count can be short.", "Energies are from the valence-band top, and states are counted down to −12 eV. A shell may have gaps between its marks, so its centre is a mean and needn't be a level. Weight in a distant band can pull a mark far out, and the centre too.", "The U lowers the filled states of the shell that it acts on and raises the empty ones, so these figures depend on its size.", "The shares of the highest filled and the lowest empty state are means over any states that are degenerate with them. Those within 0.3 eV can differ, since a flatter band nearby can outweigh that state.", "The rest of the states lies in shells that aren't named, such as most elements' outer s, or in no orbital, as between the atoms. Most metals' empty p shells aren't projected on, so their neighbours' counts and shares take in part of that weight.", "The empty d shell of Sr is projected on for the shares, and not for the counts.", "The d shell of Sr is wide enough to take in part of the neighbours' states, so its weight in the filled states can be too high.", "The remaining notes are on the crystal's structure and ground state.", "The gap in r²SCAN+U may be too narrow, but a U on Mo or W can also open a gap in a crystal that is really a metal.", "r²SCAN+U can choose the wrong magnetic order, or give one to a crystal that really has none."], "caution": "The crystal's structure or ground state is in some doubt; see the notes after the results.", "values": {"filled_shells": {"Mo 4d": {"electrons_per_atom": 3.8, "centre_eV": -2.56, "lower_mark_eV": -6.0, "upper_mark_eV": 0.0}, "F 2p": {"electrons_per_atom": 5.7, "centre_eV": -4.34, "lower_mark_eV": -5.9, "upper_mark_eV": -3.1}}, "shares_within_0.3_eV_of_the_valence_band_top_percent": {"Mo 4d": 66, "F 2p": 31, "Sr 4d": 1, "the rest": 2}, "shares_within_0.3_eV_of_the_conduction_band_bottom_percent": {"Mo 4d": 81, "F 2p": 7, "Sr 4d": 2, "the rest": 11}, "shares_of_the_highest_filled_state_percent": {"Mo 4d": 65, "F 2p": 33, "the rest": 2}, "shares_of_the_lowest_empty_state_percent": {"Mo 4d": 81, "F 2p": 5, "Sr 4d": 3, "the rest": 11}}, "structure": {"cell": {"a": 9.641, "b": 6.959, "c": 8.064, "beta": 114.65}, "sites": [["Sr", "4e", 0, 0.4585, 0.25], ["Mo", "4a", 0, 0, 0], ["F", "4e", 0, 0.0852, 0.25], ["F", "8f", 0.0093, 0.2951, 0.9726], ["F", "8f", 0.231, 0.0209, 0.6187]], "relaxed_in": "r²SCAN+U (U = 2.7 eV on Mo)", "starting_structure": "a guess, made by putting other elements into a known structure and scaling its cell"}, "ground_state": {"method": "r²SCAN+U", "program": "our DFT code", "energy_above_hull_meV_per_atom": 25, "magnetic_order": "antiferromagnetic"}, "notes_on_the_results": {"notes": ["The remaining notes are on the crystal's structure and ground state.", "In rougher runs, whose k-points may differ, another magnetic order has nearly the lowest one's energy, and a gap in r²SCAN+U that is about 0.5 eV narrower."]}, "run_times": {"this_property": ["Our DFT code, r²SCAN+U single point with density of states, 2 runs (14 atoms, 100 k-points, 800-point k-mesh for the density of states, spin-polarised): 79 s to 1.8 min each on 16 vCPUs (AMD EPYC).", "Of these, the runs added for the analysis of the shells (methods run: r²SCAN+U) used 28 vCPU-minutes.", "Of these, the runs added for the analysis of the band edges (methods run: r²SCAN+U) used 21 vCPU-minutes.", "A calculation may also rest on runs that weren't added for it."]}}